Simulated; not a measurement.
{"formula": "CuScSnSeS2", "space_group": "Cmcm", "property": "refractive index and optical absorption", "method": {"name": "r²SCAN by independent particles, moved to HSE06's gap, without excitons, local fields, phonons or spin–orbit coupling", "program": "dft", "known_error": "In our tests on 54 crystals with direct gaps over 1.2 eV, it missed the refractive index measured below the gap by 3% on average, while Abbe numbers were about a quarter too high, and absorption near the edge was often only half the measured."}, "notes": ["The onsets share the error of HSE06's gap. In our tests on 80 compounds of Cu or Ag, HSE06 missed the measured gap by 0.35 eV on average, and was usually too narrow.", "Coordinates of k are in the reciprocal axes of the conventional cell.", "The remaining notes are on the crystal's structure and ground state.", "r²SCAN puts Cu's and Ag's filled d levels too high, so such a compound's gap is typically 0.6 to 1.1 eV too narrow, and can close."], "caution": "Some of these results are doubtful; see the notes after them.", "structure": {"cell": {"a": 3.803, "b": 12.922, "c": 10.065}, "sites": [["Cu", "4c", 0, 0.4658, 0.25], ["Sc", "4a", 0, 0, 0], ["Sn", "4c", 0, 0.7689, 0.25], ["Se", "4c", 0, 0.086, 0.25], ["S", "8f", 0, 0.3691, 0.0615]], "relaxed_in": "r²SCAN", "starting_structure": "a calculated one from the Open Quantum Materials Database"}, "values": {"refractive_index_at_long_wavelengths": 3.24, "electronic_permittivity": 10.5, "refractive_index_at_589_nm": 3.88, "refractive_index_at_589_nm_by_polarisation": {"along a": 3.95, "along b": 3.88, "along c": 3.8}, "birefringence_at_long_wavelengths": 0.168, "birefringence_at_589_nm": 0.149, "abbe_number": null, "onset_of_direct_absorption_at_1_per_μm_eV": 2.03, "onset_above_band_gap_eV": 0.76, "onset_of_direct_absorption_at_10_per_μm_eV": 2.57, "direct_absorption_at_589_nm_per_μm": 1.4, "efficiency_of_an_ideal_solar_cell_0.5_μm_thick_by_direct_absorption_percent": 12.0}, "ground_state": {"method": "r²SCAN", "program": "dft", "energy_above_hull_meV_per_atom": 102, "magnetic_order": "none"}, "notes_on_the_results": {"notes": ["Every transition is moved up by 0.59 eV, which makes the least direct gap 1.93 eV, as in HSE06. The band gap in HSE06 is 1.28 eV, and without phonons nothing is absorbed between the two.", "The transition across r²SCAN's least direct gap, at the zone-boundary point k = (0, 1, 0), is weak: its Kane energy 2|p|²/m is 0.38 eV, as a mean over polarisations (1.1 along a, 0.00 along b and 0.00 along c). The first transition at that point whose mean Kane energy is 1 eV or more lies 0.89 eV higher.", "Some polarisation reaches 1 per μm at 1.96 eV, and at 2.15 eV all of them do, a spread of 0.20 eV. By axis, it is first reached at 1.96 eV along a, 2.07 eV along b and 2.15 eV along c.", "Up to 9 eV, the mean ε₂, smoothed by 0.1 eV, has a peak of 18 at 3.2 eV.", "Light of 589 nm lies above the direct gap, so the index there is the real part of a complex one, which we haven't tested and which can change fast with the wavelength. The mean index rises by 0.8408 from 656 to 486 nm, for an Abbe number of 3.4, which doesn't count, since the crystal absorbs at or near those wavelengths.", "Sunlight (AM1.5G) offers 36.5 mA/cm² above the band gap of 1.28 eV, of which a film 500 nm thick on a mirror, with no reflection at its front, absorbs 13.7 by direct transitions. With only the radiative loss of a perfect absorber with that gap, a film's efficiency would be 12.0%. With so indirect a gap a real film also absorbs with a phonon's help, as silicon does, and could be far more efficient."]}, "run_times": {"this_property": ["HSE06 single point with band energies (12 atoms, 96 k-points, bands at 3 k-points): 26 s on 16 vCPUs (AMD EPYC).", "HSE06 single point (12 atoms, 96 k-points): 29 s on 16 vCPUs (AMD EPYC).", "r²SCAN single point with independent-particle optics (12 atoms, 144 k-points, 130 bands, k·p interpolation between the k-points): 67 s on 4 vCPUs (AMD EPYC).", "r²SCAN single point with independent-particle optics (12 atoms, 144 k-points, 1 k-point for the optics, 28 empty bands): 27 s on 4 vCPUs (AMD EPYC).", "Together these used 21 vCPU-minutes."]}}